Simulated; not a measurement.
{"material": "amorphous Ge₂₅Sb₁₆Se₅₉", "family": "infrared chalcogenide glasses", "design": {"base": "Se", "second": "Sb", "second_percent": 16, "third": "Ge", "third_percent": 25, "fourth": null, "fourth_percent": 0}, "nominal_atomic_percent": {"Ge": 25.0, "Sb": 16.0, "Se": 59.0}, "method": "A learned potential (a NEP) cooled 6 melts of about 100 atoms (starting temperature 1200 K) at 0.7 K/ps, under 0.3 GPa, and another, PET-MAD, annealed them. r²SCAN+rVV10 then relaxed each glass's atoms and volume at 0 K. The melts were cooled under a load, which was chosen to bring six trial glasses near their measured densities. So fast a quench leaves more disorder than a real glass has, and the composition may really crystallise or unmix. The cells were relaxed in r²SCAN+rVV10 at one k-point, without spin, first by VASP and then more tightly by our DFT code, which moved a cell's atoms by up to 0.52 Å. The density, the neighbours, the spectrum and HSE06's levels are our DFT code's, of the cells as it left them. The moduli, the formation energy and any dielectric constant are VASP's, of the cells as VASP had left them. A cell counts as relaxed if no force is over 0.15 eV/Å. A learned potential proposes how the ions follow a strain or a field, and directions in which it slides are pinned. That can leave one cell's modulus a fifth too high. The moduli are Voigt's averages, an upper bound. Neighbours are counted within 0.4 Å of the sum of their covalent radii but not across four-membered rings, and their means are over the atoms. The mean bond length averages each kind of bond's median. The formation energy is from the elements' crystals and molecules, whose runs had their own cutoff and k-meshes, with no correction. The electrons' responses are plain r²SCAN's. The spectrum is our DFT code's, of independent electrons on a 2×2×2 mesh, with the empty bands raised by HSE06's shift. Tauc's line is fitted where α is 100,000 to 400,000 per cm. The index is at 1550 nm, from that spectrum alone. The index leaves out the defects' absorption, below the Tauc gap or under 0.25 eV in r²SCAN. From that cut up to the foot of the range of Tauc's fit, or to 0.2 eV above the cut if that is higher, ε₂ is capped by a curve of Tauc's form, (1 − cut/E)², which is scaled to meet the spectrum there, so that ε₂ falls to zero with no step. That shape is a choice. The index's standard error holds the cut and the cap still. A nearly gapless cell's index can be a fifth from the others'. In plain r²SCAN the mean gap of the cells is 0.94 eV at Γ, but 0.75 eV on the spectrum's mesh, so a gap at Γ can overstate a cell's band gap.", "check_against_measurements": {"summary": "Against measurements on chalcogenide films and glasses, this method's mean error, and its root-mean-square error in a change, were: density 3% low and 4% (32 cases, and 1 with no value); Young's modulus 14% low and 20% (32 cases); index 7% high and 11% (18 cases); dielectric constant κ 4% high and 24% (8 cases, and 2 with no value); Tauc gap 22% low and 29% (27 cases). Over amorphous materials of all sorts, they were 1% high and 2% for 50 bond lengths, and 1% high and 13% for 53 coordination numbers. Between like materials the Tauc gap did no better than predicting no change. There were too few cases to judge dielectric constant κ. No formation energy or thermal conductivity was compared. The check didn't have the cap on the spectrum, or our DFT code's relaxation, spectra and levels, so the errors with those are untested.", "properties": {"density": {"bar": "met", "least_change_taken_as_resolved": "10%"}, "Young's modulus": {"bar": "missed, with an error in a change of 20%, against a bar of 13% and 44% for predicting no change", "least_change_taken_as_resolved": "22%"}, "refractive index": {"bar": "missed, with an error in a change of 11%, against a bar of 3.5% and 22% for predicting no change", "least_change_taken_as_resolved": "13%"}, "mean bond length": {"bar": "missed, with an error in a change of 2.7% among films, against a bar of 2% and 22% for predicting no change", "least_change_taken_as_resolved": "4%"}, "mean coordination number": {"bar": "missed, with an error in a change of 13% (15% among films), against a bar of 10% and 69% for predicting no change", "least_change_taken_as_resolved": "17%"}}, "failed": {"Tauc gap, between like materials": "an error in a change of 29%, against a bar of 9% and 24% for predicting no change"}}, "density_g_per_cm3": {"mean": 4.746, "standard_error": 0.042, "cells": 6}, "youngs_modulus_gpa": null, "refractive_index": {"mean": 2.942, "standard_error": 0.026, "cells": 6}, "static_dielectric_constant": {"mean": 15.315, "standard_error": 1.574, "cells": 3}, "tauc_gap_ev": {"mean": 1.397, "standard_error": 0.032, "cells": 6}, "mean_coordination": {"mean": 2.693, "standard_error": 0.015, "cells": 6}, "mean_bond_length_angstrom": {"mean": 2.489, "standard_error": 0.003, "cells": 6}, "formation_energy_ev_per_atom": {"mean": -0.18, "standard_error": 0.003, "cells": 6}, "reuss_lower_bound_on_youngs_modulus_gpa": null, "neighbours": {"Ge": {"Ge": {"number": 0.107, "median_distance_angstrom": 2.528}, "Sb": {"number": 0.16, "median_distance_angstrom": 2.717}, "Se": {"number": 3.413, "median_distance_angstrom": 2.394}}, "Sb": {"Ge": {"number": 0.25, "median_distance_angstrom": 2.717}, "Sb": {"number": 0.229, "median_distance_angstrom": 2.912}, "Se": {"number": 2.635, "median_distance_angstrom": 2.64}}, "Se": {"Ge": {"number": 1.446, "median_distance_angstrom": 2.394}, "Sb": {"number": 0.715, "median_distance_angstrom": 2.64}}}, "spectrum": {"note": "Near and below the gap it includes the defect states that so fast a quench leaves. There one cell's transition can dominate, and so coarse a mesh can exaggerate it.", "photon_energy_ev": [0.4, 0.9, 1.4, 1.9, 2.4, 2.9, 3.4, 3.9, 4.4], "epsilon_2": [0.0, 0.688, 0.627, 2.111, 5.226, 7.753, 9.411, 10.212, 10.284]}, "each_cells_hse06_gap_between_levels_at_gamma_ev": [0.433, 1.464, 1.245, 1.474, 1.437, 1.437], "hse06_shift_of_the_spectrum_ev": 0.409, "each_cells_refractive_index": [2.996, 3.008, 2.828, 2.951, 2.952, 2.915], "notes_on_the_results": {"why_null": "Values of youngs_modulus_gpa and reuss_lower_bound_on_youngs_modulus_gpa that aren't known to be sound are left out.", "remarks": ["Cell 1 gave no response to a field. As VASP had left it, its gap in r²SCAN is under 0.25 eV, which is too narrow for a finite field.", "HSE06's highest filled and lowest empty levels at Γ may be a defect's.", "HSE06's shift is how much further apart it puts the six levels on each side of the gap, on average, than r²SCAN does.", "Tauc's line is fitted to the cells' mean r²SCAN spectrum of independent electrons, raised by HSE06's shift, where α is 100,000 to 400,000 cm⁻¹.", "The cells that have a spectrum have a mean density of 4.746 g/cm³.", "The index depends on the place and the shape of its cut. With a linear ramp from 0.2 eV below the cut to 0.2 eV above it, in place of the cap, it would be 2.964."]}, "run_times": ["melt and quench on a learned NEP in LAMMPS, and an anneal on PET-MAD-S 1.6, 6 runs (100 atoms): 835 to 987 s each on 4 vCPUs (AMD EPYC, Intel Xeon).", "r²SCAN+rVV10 relaxation in our DFT code, 6 runs (100 atoms): 71 to 140 s each on 8 vCPUs (AMD EPYC).", "r²SCAN optical spectrum and HSE06 levels in our DFT code, 6 runs (100 atoms): 121 to 287 s each on 16 vCPUs (AMD EPYC, Intel Xeon)."]}